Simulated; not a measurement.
{"formula": "Mn2GeTe4", "space_group": "Pnma", "property": "orbital make-up of the electronic states", "method": {"name": "r²SCAN+rVV10, with Löwdin's projections of the states", "program": "our DFT code", "known_error": "In our tests on 61 crystals, our DFT code and VASP agreed within 0.05 eV on a centre and 1 point on a share nine times in ten, but another choice of orbitals often changes a share by 10 to 60% of itself, and typically moves a centre by 0.1 eV, or by 0.3 for an early metal's d and 0.7 for a metal's p."}, "notes": ["Our DFT code projects the states on free atoms' orbitals, made orthogonal by Löwdin's method, and our own script averages over energy, so counts and shares are approximate.", "A shell's centre is the mean energy of the middle 80% of its filled states, over all its element's atoms, and its marks are the means around their 10% and 90% points. Its count includes its share of the bonds, so a formally empty shell has one too.", "Energies are from the Fermi level, and states are counted down to −12 eV, or −17 for Ge 4s, Ge 4p, Te 5s and Te 5p. A shell may have gaps between its marks, so its centre is a mean and needn't be a level. Weight in a distant band can pull a mark far out, and the centre too.", "Densities of states are of both spins, and are converged to about 5%, except beside narrow peaks and in dips. Those at the Fermi level are averaged over about 0.1 eV, so beside a steep edge they take in its tail.", "The rest of the states lies in shells that aren't named, such as most elements' outer s, or in no orbital, as between the atoms. Most metals' empty p shells aren't projected on, so their neighbours' counts and shares take in part of that weight.", "These states are calculated without spin–orbit coupling, which would split Te 5p.", "The remaining notes are on the crystal's structure and ground state.", "A non-collinear magnetic order, of which none was calculated, may be lower.", "r²SCAN+rVV10 can give a metal moments that are too large, or that the real one lacks, and can choose the wrong order."], "structure": {"cell": {"a": 14.313, "b": 8.255, "c": 6.793}, "sites": [["Mn", "4a", 0, 0, 0], ["Mn", "4c", 0.2326, 0.25, 0.4991], ["Ge", "4c", 0.4149, 0.25, 0.0906], ["Te", "4c", 0.0794, 0.25, 0.2433], ["Te", "4c", 0.4073, 0.25, 0.7103], ["Te", "8d", 0.1692, -0.0056, 0.7595]], "relaxed_in": "r²SCAN+rVV10", "starting_structure": "a calculated one from the Open Quantum Materials Database"}, "values": {"filled_shells": {"Mn 3d": {"electrons_per_atom": 5.4, "centre_eV": -3.55, "lower_mark_eV": -4.5, "upper_mark_eV": -1.7}, "Ge 4s": {"electrons_per_atom": 1.5, "centre_eV": -9.82, "lower_mark_eV": -13.1, "upper_mark_eV": -6.0}, "Ge 4p": {"electrons_per_atom": 2.4, "centre_eV": null, "lower_mark_eV": null, "upper_mark_eV": -2.3}, "Te 5s": {"electrons_per_atom": 1.8, "centre_eV": -11.47, "lower_mark_eV": -12.9, "upper_mark_eV": -7.4}, "Te 5p": {"electrons_per_atom": 4.6, "centre_eV": -3.01, "lower_mark_eV": -5.5, "upper_mark_eV": -0.9}}, "states_at_the_fermi_level_per_eV_per_atom": 0.11, "mean_states_per_eV_per_atom_in_ranges_from_the_fermi_level": {"−1.5 to 0 eV": 0.45, "−0.3 to 0 eV": 0.14, "0 to 0.3 eV": 0.13, "0 to 1.5 eV": 0.27}, "shares_at_the_fermi_level_percent": {"Te 5p": 65, "Mn 3d": 18, "Ge 4s": 10, "Ge 4p": 1, "Te 5s": 1, "the rest": 5}, "states_at_the_fermi_level_per_eV_per_atom_of_its_element": {"Mn 3d": 0.067, "Ge 4s": 0.073, "Ge 4p": 0.011, "Te 5s": 0.002, "Te 5p": 0.12}}, "ground_state": {"method": "r²SCAN+rVV10", "program": "our DFT code", "energy_above_hull_meV_per_atom": 36, "magnetic_order": "ferrimagnetic", "kind_of_order_is_decided_in_this_method": false}, "notes_on_the_results": {"notes": ["Part of Ge 4p lies far down, among the s bands, which pull its lower mark down to −11.6 eV, and can pull its centre too, which comes out at −5.32 eV, so neither is given as a value.", "Within 1.5 eV of the Fermi level the density of states, per eV and atom and averaged over about 0.1 eV, is highest (0.86) at the upper end of that range. Within 1.5 eV of the Fermi level it is lowest (0.10) at +0.05 eV.", "The remaining notes are on the crystal's structure and ground state.", "Its opposed Mn moments are equal, as in an antiferromagnet, and it counts as ferrimagnetic only because no symmetry relates their sites."]}, "run_times": {"this_property": ["Our DFT code, r²SCAN+rVV10 single point with density of states (28 atoms, 90 k-points, 400-point k-mesh for the density of states, spin-polarised): 22 min on 16 vCPUs (Intel Xeon)."]}}